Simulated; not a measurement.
{"formula": "VO2Te", "space_group": "C2/m", "property": "magnetic ground state among collinear orders", "method": {"name": "r²SCAN+U (U = 1 eV on V)", "program": "dft", "known_error": "On oxides and halides with a U in our tests, it told rightly whether a magnet has a net moment or is an antiferromagnet in 158 of 184, missed measured ordered moments by 0.3 μB on average, and gave an order to 10 of 11 that really have none. Its competing phases and elements may have used any of our builds. Put on one zero, their energies agreed within 0.13 meV per atom in nine of ten, but about one magnetic run in fifty ended in another state."}, "notes": ["The moments are spins alone, and a site's is that within a sphere whose radius is about 0.4 of its atom's shortest bond.", "The values with spin–orbit coupling rest on a further run, with no atom moved and the spins started along c. All the others leave it out.", "The polarisation is averaged over about 0.1 eV.", "Moments that are too large can reverse the polarisation's sign, as they do in iron.", "With a U, an order of the d orbitals can distort a crystal far more than it really does."], "caution": "Some of these results are doubtful; see the notes after them.", "values": {"magnetic_order": "ferromagnetic", "kind_of_order_is_decided_in_this_method": false, "net_moment_μB_per_formula_unit": 2.36, "magnetisation_T": 0.49, "site_moments_μB": {"V": 1.81}, "spin_polarisation_at_fermi_level_percent": 49, "with_spin_orbit": {"sizes_of_spin_moments_μB": {"V": 1.81}, "net_spin_moment_μB_per_formula_unit": 2.34}, "without_it_on_the_same_k_points": {"sizes_of_spin_moments_μB": {"V": 1.82}, "net_spin_moment_μB_per_formula_unit": 2.36}, "list_of_orders": [{"order": "parallel spins", "energy_meV_per_magnetic_atom": 0}, {"order": "spins opposed in none of the V–V pairs at 3.07 Å, none at 3.25 Å and all at 6.61 Å", "energy_meV_per_magnetic_atom": 4.6}, {"order": "spins opposed in none of the V–V pairs at 3.07 Å, half at 3.25 Å and none at 6.61 Å", "energy_meV_per_magnetic_atom": 6.4}, {"order": "spins opposed in none of the V–V pairs at 3.07 Å, half at 3.25 Å and all at 6.61 Å", "energy_meV_per_magnetic_atom": 8.5}, {"order": "spins opposed in all of the V–V pairs at 3.07 Å, half at 3.25 Å and half at 6.61 Å", "energy_meV_per_magnetic_atom": 61}]}, "structure": {"cell": {"a": 5.717, "b": 3.081, "c": 6.745, "beta": 108.87}, "sites": [["V", "2a", 0, 0, 0], ["O", "4i", 0.3922, 0, 0.1564], ["Te", "2d", 0, 0.5, 0.5]], "relaxed_in": "r²SCAN+U (U = 1 eV on V)", "starting_structure": "a calculated one from the Alexandria database"}, "ground_state": {"method": "r²SCAN+U", "program": "dft", "energy_above_hull_meV_per_atom": 334}, "notes_on_the_results": {"notes": ["By their coarse meshes of k-points, the list's energies can be several meV off.", "The crystal's relaxation began in space group R-3m with 4 atoms in the primitive cell, and didn't keep that symmetry.", "The magnetic order is undecided, since the lowest states are too close to rank with confidence. One of them has opposed spins and no net moment, and the values are for another.", "This is the lowest state found from 11 collinear starts. The list's distances and energies, per V, are from rougher runs with fewer k-points, on the structure relaxed from parallel spins. With the two compared states relaxed and with the full k-points, the best other state of short period lies 5.0 meV per V higher. An order that turns over less often, as with two layers up and two down, or unevenly, as with one spin in four, lies closer to parallel spins, at +3.8 meV per V with the full k-points, but isn't counted as the best other state. The list leaves out further states, from +9.7 up.", "The electrons with a U may settle in several states, and this is the lowest that a search found in this cell. The orbitals with a U have less symmetry than the starting structure, and the atoms were free to follow. A run that starts from free atoms' orbitals, with high parallel spins, ends instead in another metallic state. That lies 5 meV per atom above the lowest state that a search of the orbitals finds, with both on a starting guess that a learned potential had relaxed and DFT hadn't.", "The crystal comes out as a metal with its U, which suits insulators: a U favours moments, and an order of charges or orbitals that would open a gap can be missed."]}}